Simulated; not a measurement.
{"reaction": "InMe3 + H2O → InMe2(OH) + CH4", "what": "Exchange of Me in trimethylindium (TMIn) with H2O, in the gas", "ligands": {"Me": "methyl", "OH": "hydroxo"}, "about": "Each species is calculated as one uncharged molecule in vacuum, in its lowest form found, whatever its form in a real solid, liquid or vapour. Molecules are chosen to fill series, and some have never been made.", "series": ["Exchange of Me in MMe3 with H2O, in the gas", "Exchange of X in InMe2X with H2O, in the gas", "Exchange of X in InX3 with H2O, in the gas", "Exchange of Me in InMe2Z with H2O, in the gas", "Exchange of Me in InMe3 with a co-reactant, in the gas"], "method": {"program": "The DFT code, in Gaussian basis sets, with all electrons and scalar relativity (X2C).", "structures": "Shapes, conformers and spins were searched with the learned potential OrbMol-v2. The lowest few of each spin were then relaxed in PBE0-D3(BJ), which also gave the harmonic vibrations. That used x2c-TZVPPall on C and H, and the energies' basis on other atoms.", "energies": "Single points on those structures, each with a search for lower electronic states, in x2c-TZVPPall (quadruple zeta from K on) with added diffuse functions, and with no counterpoise correction. Open shells are unrestricted, and so is a singlet where that lowers it. Each species has the spin that is lowest in ωB97M-V, which is the main method. ωB97M(2) is a double hybrid.", "CCSD(T)": "On restricted Hartree–Fock orbitals, in x2c-TZVPPall, plus MP2's change on going to x2c-QZVPPall with added diffuse functions. Hf to Hg instead have cc-pwCVTZ-PP and cc-pwCVQZ-PP, with core potentials. The valence is correlated, with any shells just under it, and the rest is frozen. It isn't extrapolated to a complete basis.", "thermal_terms": "An ideal gas at 1 bar, of rigid rotors with PBE0-D3(BJ)'s unscaled harmonic vibrations. The entropy of modes under about 100 cm⁻¹ is damped by Grimme's formula. Only one conformer counts, so entropies and free energies of floppy molecules are rough. All the methods share these terms, and the spin–orbit shift.", "charges_and_bond_orders": "Intrinsic charges and spin populations come from the DFT code's own form of intrinsic atomic orbitals, and bond orders are Wiberg–Mayer indices in similar orbitals.", "spin_orbit_coupling": "Its shift is that of self-consistent two-component PBE0, in a triple-zeta basis with spin–orbit core potentials on heavy atoms. A light degenerate radical has its first-order lowering instead, and a free F, Cl or Br atom has its hydride's shift plus that lowering (an atom's from the DFT code's built-in PBE atom)."}, "check_against_measurements": "This reaction counts as unchecked, as the check had too few cases like it. On 30 measured exchange enthalpies (nearly all the mean, per ligand, of replacing all of a centre's halides, methyls or hydrides with HF or water), ωB97M-V is off by a mean of 5 kJ/mol (11%), and passes the marks that were set beforehand.", "check_of_the_search": "Of 139 random reactions that were searched again, with 2.5 times the effort and other random starts, 0 of 263 species and 2 of 32 saddles came out over 4 kJ/mol lower. The largest fall in a barrier was 41 kJ/mol (13%). The reaction enthalpies moved by a mean of 0.1 kJ/mol (0.04%). That leaves out 1 whose repeat hadn't ended.", "products_less_reactants": {"enthalpy_at_298_K_kJ_per_mol": {"ωB97M-V": -68.8, "PBE0-D3(BJ)": -66.1, "r²SCAN-D4": -78.8, "ωB97M(2)": -73.2, "CCSD(T)": -69.5}, "agreement": "The 5 values agree on its sign. They span 13 kJ/mol, or 18% of ωB97M-V's.", "its_parts_kJ_per_mol": {"ωB97M-V electronic energy": -71.4, "spin–orbit shift": 0.2, "PBE0-D3(BJ) zero-point energy": 4.6, "heating to 298 K": -2.3}, "PBE0-D3(BJ)_entropy_at_298_K_J_per_mol_K": -9, "ωB97M-V_Gibbs_energy_at_1_bar_kJ_per_mol": {"298 K": -66, "500 K": -65, "700 K": -64}, "D3(BJ)_dispersion's_part_of_PBE0's_value_kJ_per_mol": 2.0}, "barrier": {"path": "One step, in the reactant's spin, in which one molecule of the co-reactant binds to the centre, and passes a hydrogen to the leaving ligand's donor atom. No other mechanism was searched, and one may be faster. Any complex of the two reactants isn't calculated here. Where a Lewis acid meets a base such as NH3 or H2O, the barrier from their complex can be higher by 100 kJ/mol or more.", "search": "It's the lowest found in 16 tries with the learned potential OrbMol-v2, refined in PBE0-D3(BJ). Only the potential's own saddle, which lies close by, was followed downhill to both sides.", "check_against_measurements": "This kind of step is unchecked, as the check had no such case. A check on 9 measured activation energies (of β-hydride elimination from alkyls of B, Al and Ga, and of the decay of SiH4, Si2H6 and GeH4) missed its marks, as only 5 gave a saddle in PBE0. With ωB97M-V added for such saddles, 9 of the same cases give one, and ωB97M-V is off by a mean of 10 kJ/mol (6.3%), and most on Si2H6, whose saddle lies under its products. Its changes between like molecules are 83% off, and too few are clear for a verdict.", "from_the_separate_reactants_to_the_saddle_without_tunnelling": {"enthalpy_at_298_K_kJ_per_mol": {"ωB97M-V": 40.1, "PBE0-D3(BJ)": 32.6, "r²SCAN-D4": 18.1, "ωB97M(2)": 41.0, "CCSD(T)": 43.9}, "agreement": "The 5 values agree on its sign. They span 26 kJ/mol, or 64% of ωB97M-V's.", "its_parts_kJ_per_mol": {"ωB97M-V electronic energy": 47.2, "spin–orbit shift": 0.3, "PBE0-D3(BJ) zero-point energy": -2.0, "heating to 298 K": -5.5}, "PBE0-D3(BJ)_entropy_at_298_K_J_per_mol_K": -142, "ωB97M-V_Gibbs_energy_at_1_bar_kJ_per_mol": {"298 K": 82, "500 K": 111, "700 K": 140}, "D3(BJ)_dispersion's_part_of_PBE0's_value_kJ_per_mol": -7.2}, "saddle_in_PBE0-D3(BJ)": {"imaginary_wavenumber_cm⁻¹": 1312, "breaking": [{"bond": "O–H", "length_Å": 1.224, "order": 0.4}, {"bond": "In–C", "length_Å": 2.442, "order": 0.34}], "forming": [{"bond": "C–H", "length_Å": 1.429, "order": 0.4}, {"bond": "In–O", "length_Å": 2.216, "order": 0.38}], "moving_hydrogen's_intrinsic_charge_e": 0.31, "centre's_intrinsic_charge_e": 1.1, "atoms_Å": "In 0.000 0.000 0.000; C -1.885 -0.682 0.743; H -1.752 -1.263 1.656; H -2.388 -1.307 0.006; H -2.510 0.183 0.961; C 0.781 1.745 1.520; H 0.118 2.368 2.123; H 1.745 2.245 1.408; H 0.988 0.862 2.145; C 1.740 -0.822 -0.946; H 2.154 -1.640 -0.357; H 1.488 -1.205 -1.935; H 2.499 -0.047 -1.051; O -0.354 2.018 -0.845; H 0.217 2.034 0.239; H 0.232 2.310 -1.546"}}, "rates": {"method": "Transition-state theory for this one path, with no tunnelling or recrossing, for a free precursor molecule in 100 Pa of the co-reactant. It's capped where the step or its reverse would outrun the collisions of hard spheres 5 Å across. Where the two bind by over about 90 kJ/mol, most of the precursor can be held as their complex, and reacts more slowly than this. It's the forward rate alone, in the high-pressure limit, so a small molecule at a reactor's pressure can be far slower, and a surface far faster. The rates aren't checked against measurements, and an error of 10 kJ/mol changes one 8-fold at 300 °C. The methods share their entropies, whose error can be tenfold too, and isn't in the spread.", "200 °C": {"log10_of_the_rate_per_s": {"ωB97M-V": -1.9, "PBE0-D3(BJ)": -1.0, "r²SCAN-D4": 0.6, "ωB97M(2)": -2.0, "CCSD(T)": -2.3}, "spread_across_methods_in_powers_of_ten": 2.8, "in_ωB97M-V": {"set_by": "the saddle", "ΔH_kJ_per_mol": 40, "log10_of_the_prefactor_of_exp(−ΔH/RT)_per_s": 2.6}}, "300 °C": {"log10_of_the_rate_per_s": {"ωB97M-V": -1.0, "PBE0-D3(BJ)": -0.3, "r²SCAN-D4": 1.0, "ωB97M(2)": -1.1, "CCSD(T)": -1.4}, "spread_across_methods_in_powers_of_ten": 2.4, "in_ωB97M-V": {"set_by": "the saddle", "ΔH_kJ_per_mol": 41, "log10_of_the_prefactor_of_exp(−ΔH/RT)_per_s": 2.7}}, "400 °C": {"log10_of_the_rate_per_s": {"ωB97M-V": -0.4, "PBE0-D3(BJ)": 0.2, "r²SCAN-D4": 1.3, "ωB97M(2)": -0.5, "CCSD(T)": -0.7}, "spread_across_methods_in_powers_of_ten": 2.0, "in_ωB97M-V": {"set_by": "the saddle", "ΔH_kJ_per_mol": 42, "log10_of_the_prefactor_of_exp(−ΔH/RT)_per_s": 2.8}}}, "species": [{"species": "InMe3", "name": "trimethylindium (TMIn)", "formula": "C3H9In", "spin": "singlet", "starts_relaxed": {"by the learned potential": 16, "by DFT, until clearly higher": 1}, "in_PBE0-D3(BJ)": {"bonds_to_the_centre": [{"ligand": "Me", "count": 3, "distances_Å": {"In–C": 2.163}, "bond_order": 0.84, "relaxed_force_constant_N_per_m": 185, "ligand's_intrinsic_charge_e": -0.34}], "angles_degrees": {"C–In–C": [119, 120, 121]}, "centre's_charge_e": {"intrinsic": 1.01, "Bader": 1.24}, "dipole_moment_D": 0.01, "highest_filled_level_eV": -7.01, "orbital_gap_eV": 6.14, "zero_point_energy_kJ_per_mol": 276.3, "entropy_at_298_K_J_per_mol_K": 379, "strongest_harmonic_infrared_bands_[cm⁻¹,km/mol]": [[504, 98], [710, 58], [732, 129], [3048, 50], [3151, 37]], "atoms_Å": "In 0.000 0.000 0.000; C -2.082 -0.588 -0.001; H -2.201 -1.500 0.588; H -2.418 -0.807 -1.016; H -2.722 0.183 0.427; C 0.680 1.683 1.179; H -0.148 2.204 1.658; H 1.224 2.389 0.549; H 1.369 1.337 1.953; C 1.444 -1.121 -1.160; H 2.089 -1.691 -0.488; H 0.962 -1.818 -1.846; H 2.083 -0.446 -1.732"}}, {"species": "H2O", "name": "water", "formula": "H2O", "smiles": "O", "spin": "singlet"}, {"species": "InMe2(OH)", "name": "hydroxodimethylindium", "formula": "C2H7InO", "spin": "singlet", "starts_relaxed": {"by the learned potential": 24, "by DFT, until clearly higher": 1}, "in_PBE0-D3(BJ)": {"bonds_to_the_centre": [{"ligand": "Me", "count": 1, "distances_Å": {"In–C": 2.148}, "bond_order": 0.84, "relaxed_force_constant_N_per_m": 192, "ligand's_intrinsic_charge_e": -0.31}, {"ligand": "Me", "count": 1, "distances_Å": {"In–C": 2.138}, "bond_order": 0.86, "relaxed_force_constant_N_per_m": 200, "ligand's_intrinsic_charge_e": -0.3}, {"ligand": "OH", "count": 1, "distances_Å": {"In–O": 2.01}, "bond_order": 0.78, "relaxed_force_constant_N_per_m": 268, "ligand's_intrinsic_charge_e": -0.52}], "angles_degrees": {"C–In–C": [138], "C–In–O": [109, 114]}, "centre's_charge_e": {"intrinsic": 1.13, "Bader": 1.39}, "dipole_moment_D": 2.46, "highest_filled_level_eV": -7.47, "orbital_gap_eV": 6.7, "zero_point_energy_kJ_per_mol": 220.1, "entropy_at_298_K_J_per_mol_K": 373, "strongest_harmonic_infrared_bands_[cm⁻¹,km/mol]": [[355, 80], [568, 105], [722, 42], [744, 40], [769, 87]], "atoms_Å": "In 0.000 0.000 0.000; C 0.606 -0.623 -1.964; H -0.047 -1.399 -2.360; H 1.626 -1.007 -1.922; H 0.592 0.234 -2.638; C -1.430 -0.590 1.475; H -1.963 0.295 1.820; H -2.142 -1.318 1.090; H -0.903 -1.023 2.327; O 1.038 1.571 0.703; H 1.707 1.903 0.105"}}, {"species": "CH4", "name": "methane", "formula": "CH4", "smiles": "C", "spin": "singlet"}], "run_times": ["search over shapes, conformers and spins, with the learned potential OrbMol-v2, 4 runs (3 to 13 atoms): 13 to 80 s each on 4 vCPUs (AMD EPYC).", "PBE0-D3(BJ) relaxations and vibrations, in the DFT code, 4 runs (3 to 13 atoms): 7 to 65 s each on 4 vCPUs (AMD EPYC).", "single points in four functionals, with PBE0's charges and bond orders, in the DFT code, 4 runs (3 to 13 atoms): 13 to 92 s each on 4 vCPUs (AMD EPYC).", "PBE0 single points without and with spin–orbit coupling, in the DFT code, 5 runs (3 to 16 atoms): 3 to 8 s each on 4 vCPUs (AMD EPYC).", "CCSD(T) in a triple-zeta basis, and MP2 in a quadruple-zeta one, in the DFT code, 3 runs (11 to 16 atoms): 15 to 52 s each on 16 vCPUs (AMD EPYC).", "CCSD(T) in a triple-zeta basis, and MP2 in a quadruple-zeta one, in the DFT code, 2 runs (3 to 5 atoms): 3 to 5 s each on 4 vCPUs (AMD EPYC).", "search for the saddle point, with the learned potential OrbMol-v2 (16 atoms): 176 s on 4 vCPUs (AMD EPYC).", "PBE0-D3(BJ) saddle search and vibrations, in the DFT code (16 atoms): 39 s on 8 vCPUs (AMD EPYC).", "single points in four functionals, with PBE0's charges and bond orders, in the DFT code (16 atoms): 79 s on 8 vCPUs (AMD EPYC)."]}